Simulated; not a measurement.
{"formula": "MgIr2Al", "space_group": "P4/mmm", "property": "relaxed structure and formation energy", "method": {"name": "r²SCAN", "program": "our DFT code", "known_error": "On alloys and other crystals with few anions or none in our tests, it missed measured formation enthalpies by 0.05 eV per atom and volumes by 1.5% on average. Its competing phases and elements may have used any of our builds. Put on one zero, their energies agreed within 0.13 meV per atom in nine of ten, but about one magnetic run in fifty ended in another state."}, "notes": ["A learned potential took the relaxation's first steps, and DFT finished it. No distortion of lower symmetry was looked for, except any that an order of spins or orbitals brings, so the crystal may be unstable against one.", "The values with spin–orbit coupling rest on a further run, with no atom moved. All the others leave it out. In our tests on six compounds, our DFT code and VASP differed by 0.01 eV per atom on average in the coupling's effect on the formation energy.", "The hull is built from a list of measured and predicted phases of these elements, in the same method. Most of those were relaxed by a learned potential and then loosely by DFT, which in a few left the potential's cell as it was.", "In our tests the cohesive energies of 22 transition metals missed by 0.4 eV per atom on average, and a compound carries its elements' errors in proportion.", "The states at the Fermi level are averaged over about 0.1 eV.", "The formation energy is relative to hcp Mg, fcc Ir and fcc Al."], "structure": {"cell": {"a": 4.286, "c": 3.029}, "sites": [["Mg", "1a", 0, 0, 0], ["Ir", "2e", 0, 0.5, 0.5], ["Al", "1c", 0.5, 0.5, 0]], "relaxed_in": "r²SCAN", "before_relaxation": {"source": "a calculated one from the Open Quantum Materials Database", "space_group": "P4/mmm", "cell": {"a": 4.324, "c": 3.057}, "sites": [["Mg", "1a", 0, 0, 0], ["Ir", "2e", 0, 0.5, 0.5], ["Al", "1c", 0.5, 0.5, 0]]}}, "values": {"formation_energy_eV_per_atom": -0.75, "energy_above_hull_meV_per_atom": 20, "cohesive_energy_eV_per_atom": 5.64, "band_gap_eV": 0.0, "states_at_fermi_level_per_eV_per_atom": 0.25, "unenhanced_sommerfeld_coefficient_mJ_per_K2_per_mol_of_atoms": 0.59, "density_g_per_cm3": 13.01, "volume_Å3_per_atom": 13.91, "magnetic_order": "none", "formation_energy_with_spin_orbit_eV_per_atom": -0.721, "band_gap_with_spin_orbit_eV": 0.0, "states_at_fermi_level_with_spin_orbit_per_eV_per_atom": 0.29, "dimensions_of_bonding": 3, "is_polar": false, "nearest_neighbours_Å": {"Ir–Al": 2.62, "Mg–Ir": 2.62}, "neighbours": {"Mg": "8 Ir at 2.62 Å, 2 Mg at 3.03 Å and 4 Al at 3.03 Å", "Ir": "4 Mg at 2.62 Å, 4 Al at 2.62 Å and 6 Ir at 3.03 Å", "Al": "8 Ir at 2.62 Å, 2 Al at 3.03 Å and 4 Mg at 3.03 Å"}, "lowest_mixture_of_other_formulas": [{"formula": "MgIr3Al2", "space_group": "Cmmm", "share_of_atoms": 0.75, "formation_energy_eV_per_atom": -0.892, "structure_is_by_analogy": true}, {"formula": "MgIr", "space_group": "Cmce", "share_of_atoms": 0.25, "formation_energy_eV_per_atom": -0.401, "structure_is_from": "the Materials Project"}], "energy_above_that_mixture_meV_per_atom": 20}, "notes_on_the_results": {"notes": ["Another structure of this formula, one from OQMD in space group P4/mmm too but with its atoms arranged differently, lies 18 meV per atom below the crystal. That structure has a formation energy of −0.768 eV per atom and 14.0 Å³ per atom, and is listed with 4 atoms in its primitive cell. On its own mesh of k-points, that structure's gap is zero in r²SCAN.", "No lower state came from starting with parallel spins."]}, "run_times": {"relaxation_and_ground_state": ["The learned potential PET-MAD, first guess at the structure, which DFT may not use (4 atoms): 14 s on 4 vCPUs (AMD EPYC).", "Our DFT code, r²SCAN single point, 4 runs (4 atoms): from 5 s (512 k-points, light settings) to 8 s (512 k-points, spin-polarised, light settings) on 4 vCPUs (Intel Xeon), summing to 26 s.", "Our DFT code, r²SCAN relaxation (4 atoms, 648 k-points, 4 steps): 8 s on 4 vCPUs (Intel Xeon).", "Our DFT code, r²SCAN relaxation (4 atoms, 3,630 k-points, 5 steps): 7 s on 16 vCPUs (AMD EPYC).", "Our DFT code, r²SCAN single point with band energies (4 atoms, 784 k-points, bands at 354 k-points): 9 s on 4 vCPUs (Intel Xeon).", "Our DFT code, r²SCAN single point with density of states (4 atoms, 2,662 k-points): 16 s on 4 vCPUs (Intel Xeon).", "Our DFT code, r²SCAN+SOC single point with density of states (4 atoms, 2,662 k-points): 11 s on 16 vCPUs (AMD EPYC).", "Together these used 9.7 vCPU-minutes."]}}